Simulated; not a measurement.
{"formula": "Ba2Cu2Cm2Ti2O11", "space_group": "P4/mmm", "property": "altermagnetism and spin splitting", "method": {"name": "r²SCAN+U (U = 3 eV on Cu and 1.4 eV on Ti)", "program": "dft", "known_error": "Its classing of a given order agreed with a second analysis for all 137 antiferromagnets in our tests, so it is as sure as the calculated order and structure."}, "notes": ["The values leave out spin–orbit coupling.", "The remaining notes are on the crystal's structure and ground state.", "Nearly all the compounds of Cm from which the hull is built are copies of like elements' compounds, so a missing competing phase is likelier than usual.", "In our tests on ten oxides and oxychlorides of divalent Cu, the gap in r²SCAN with a U missed measured ones by 0.4 eV on average, and was from 1.0 too narrow to 0.4 too wide.", "With spin–orbit coupling a gap in r²SCAN+U is usually too narrow, so it needn't be nearer the real one than the gap without.", "r²SCAN+U can choose the wrong magnetic order, or give one to a crystal that really has none."], "caution": "The crystal's structure or ground state is in some doubt; see the notes after the results.", "structure": {"cell": {"a": 3.909, "c": 15.79}, "sites": [["Ba", "2g", 0, 0, 0.2674], ["Cu", "2h", 0.5, 0.5, 0.3926], ["Cm", "1a", 0, 0, 0], ["Cm", "1b", 0, 0, 0.5], ["Ti", "2h", 0.5, 0.5, 0.1262], ["O", "1c", 0.5, 0.5, 0], ["O", "2h", 0.5, 0.5, 0.2433], ["O", "4i", 0, 0.5, 0.113], ["O", "4i", 0, 0.5, 0.4044]], "relaxed_in": "r²SCAN+U (U = 3 eV on Cu and 1.4 eV on Ti)", "starting_structure": "a guess, made by putting other elements into another crystal's structure, with its cell estimated from like compounds, by learned potentials and a fit to DFT's volumes"}, "values": {"is_altermagnet": false, "largest_spin_moment_within_a_sphere_μB": 6.66}, "ground_state": {"method": "r²SCAN+U", "program": "dft", "energy_above_hull_meV_per_atom": 11, "magnetic_order": "antiferromagnetic"}, "notes_on_the_results": {"notes": ["In the calculated order, spins are opposed in half of the Cm2–Cu pairs at 3.24 Å and in all of the Cu–Cu pairs at 3.39 Å. An element's sites are numbered as they come in the structure. The real crystal's pattern can be another.", "It isn't an altermagnet, since a translation takes one spin's atoms to the other's, which makes the two spins' bands the same at every k-point. None of the orders that were searched is one.", "The remaining notes are on the crystal's structure and ground state.", "The ground state's band edges weren't searched for again with spin–orbit coupling, so its gap with that may be too wide."]}}